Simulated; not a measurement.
{"formula": "MgZnIn2", "space_group": "P4/mmm", "property": "plasma frequency and Fermi velocity", "method": {"name": "r²SCAN", "program": "The DFT code and BoltzTraP2 26.3.1", "known_error": "In our tests on 28 metals, its plasma frequencies missed the measured ones by 13% in the median and were mostly too high, most of all in the magnets Fe and FeSn, at 1.7 and 2.6 times the measured."}, "notes": ["BoltzTraP2 interpolated the bands from 231 irreducible k-points. The sums over the Fermi surface are at 300 K, without spin–orbit coupling. The plasma frequency is Drude's, unscreened. All electrons are taken to have one mean free path λ, which isn't calculated. Correlations that make electrons heavier are left out."], "values": {"plasma_frequency_eV": 9.97, "rms_fermi_velocity_1e5_m_per_s": 15.5, "resistivity_times_mean_free_path_1e-16_ohm_m2": 7.79, "lowest_plasma_frequency_eV": 9.51, "highest_plasma_frequency_eV": 10.19, "resistivity_times_mean_free_path_along_best_axis_1e-16_ohm_m2": 7.47, "resistivity_times_mean_free_path_along_worst_axis_1e-16_ohm_m2": 8.52}, "structure": {"cell": {"a": 4.414, "c": 4.35}, "sites": [["Mg", "1a", 0, 0, 0], ["Zn", "1c", 0.5, 0.5, 0], ["In", "2e", 0, 0.5, 0.5]], "relaxed_in": "r²SCAN", "starting_structure": "a calculated one from the Alexandria database"}, "ground_state": {"method": "r²SCAN", "program": "dft", "energy_above_hull_meV_per_atom": 88, "magnetic_order": "none"}, "notes_on_the_results": {"notes": ["The plasma frequency is 10.19 eV in the ab plane and 9.51 along c, with a root mean square of 9.97. On their own k-mesh, these sums have 0.34 states per eV and atom at the Fermi level.", "The resistivity times λ is 7.47 × 10⁻¹⁶ Ω m² in the ab plane and 8.52 along c, with a harmonic mean of 7.79."]}, "run_times": {"this_property": ["r²SCAN single point with band energies, 3 runs (4 atoms, 500 k-points): from 12 s (bands at 100 k-points) to 15 s (bands at 320 k-points) on 4 vCPUs (Intel Xeon), summing to 42 s.", "BoltzTraP2, band interpolation and Boltzmann transport, 2 runs (4 atoms, 6 bands): 15 s (231 irreducible k-points) and 18 s (100 irreducible k-points) on 4 vCPUs (AMD EPYC).", "Together these used 5.0 vCPU-minutes."]}}